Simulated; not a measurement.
{"formula": "Cr2N", "space_group": "P-31m", "property": "an error bar on a formation energy", "method": {"name": "BEEF-vdW's ensemble, starting from the crystal as relaxed in r²SCAN", "program": "VASP 6.6.1", "settings": {"compare": "elements"}, "run_in": "BEEF-vdW", "as_run": ["Energies in BEEF-vdW, by VASP. Each spread is one standard deviation over its ensemble of functionals, with the structures and densities held.", "The crystal was relaxed again in BEEF-vdW, from its ground state's magnetic order, and its volume fell by 2.4%."], "by_quantity": ["formation energy: BEEF-vdW, with its ensemble's spread"], "in_general": "The crystal, its elements and competing phases are relaxed in BEEF-vdW, which has an ensemble of variants (Wellendorff et al., 2012). All variants are GGAs with the same dispersion, so their spread misses shared errors. Of our 124 nonmagnetic compounds, 65% had a measured enthalpy within one spread. BEEF-vdW's formation enthalpies averaged 0.18 eV per atom too shallow for insulators, 0.12 for carbides, nitrides and borides, and about right for intermetallics. VASP gives the energies, their parts, forces and stresses, and ASE makes the ensemble's members from the parts. Our own scripts step the structures to their minima, take differences between phases, and work out the members' spread and shares."}, "notes": ["Energies in BEEF-vdW, by VASP. Each spread is one standard deviation over its ensemble of functionals, with the structures and densities held.", "It wasn't set against any competing phase.", "All the ensemble's functionals are GGAs, so its spread leaves out what a U or exact exchange would do to d or f electrons with moments. Our 124 test compounds had no moments."], "structure": {"cell": {"a": 4.852, "c": 4.534}, "sites": [["Cr", "6k", 0.3353, 0, 0.2454], ["N", "1a", 0, 0, 0], ["N", "2d", "1/3", "2/3", 0.5]], "relaxed_in": "r²SCAN", "starting_structure": "a measured one from the Crystallography Open Database"}, "values": {"formation_energy_in_BEEF-vdW_in_eV_per_atom": -0.313, "spread_of_the_formation_energy_over_BEEF-vdW's_ensemble_in_eV_per_atom": 0.159}, "notes_on_the_results": {"notes": ["The crystal was relaxed again in BEEF-vdW, from its ground state's magnetic order, and its volume fell by 2.4%.", "Formation energy: −0.313 eV per atom, with a spread of 0.159, from antiferromagnetic bcc Cr (space group Im-3m) and N₂ molecules."], "on_the_method": {"uncertainty_of_the_calculation": {"formation energy": "0.16 eV per atom"}}}, "run_times": {"this_calculation": ["VASP, BEEF-vdW single point, 2 runs (18 atoms, spin-polarised): 2.6 min (36 k-points, light settings) and 19 min (240 k-points) on 32 vCPUs.", "The learned potential PET-OMat, finite-difference Hessian to precondition DFT's relaxation (18 atoms): 9 s on 4 vCPUs (Intel Xeon).", "VASP, BEEF-vdW relaxation (18 atoms, 108 k-points, spin-polarised, 6 steps): 25 min on 32 vCPUs (AMD EPYC).", "VASP, BEEF-vdW single point with its error ensemble (18 atoms, 240 k-points, spin-polarised): 19 min on 32 vCPUs (Intel Xeon).", "VASP, BEEF-vdW single point with its error ensemble, 2 runs (2 atoms): 37 s (4,394 k-points, spin-polarised) and 3.0 min (1 k-point) on 16 vCPUs.", "Together these used 36 vCPU-hours."]}}